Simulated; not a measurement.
{"formula": "In4P6N12S", "space_group": "Cm", "property": "refractive index and optical absorption", "method": {"name": "r²SCAN by independent particles, moved to HSE06's gap, without excitons, local fields, phonons or spin–orbit coupling", "program": "dft", "known_error": "In our tests on 54 crystals with direct gaps over 1.2 eV, it missed the refractive index measured below the gap by 3% on average, while Abbe numbers were about a quarter too high, and absorption near the edge was often only half the measured."}, "notes": ["The onsets share the error of HSE06's gap. In our tests on 150 semiconductors to which it gave 1 to 4 eV, HSE06 missed the measured gap by 0.3 eV on average, and was up to about 1 eV too narrow in ionic ones.", "Coordinates of k are in the reciprocal axes of the conventional cell."], "values": {"refractive_index_at_long_wavelengths": 2.32, "electronic_permittivity": 5.41, "refractive_index_at_589_nm": 2.39, "refractive_index_at_589_nm_by_polarisation": {"at 15° from a": 2.25, "along b": 2.4, "at 51° from c": 2.53}, "birefringence_at_long_wavelengths": 0.086, "birefringence_at_589_nm": 0.277, "abbe_number": null, "onset_of_direct_absorption_at_1_per_μm_eV": 1.77, "onset_above_band_gap_eV": 0.25, "onset_of_direct_absorption_at_10_per_μm_eV": 3.13, "direct_absorption_at_589_nm_per_μm": 5.1, "efficiency_of_an_ideal_solar_cell_0.5_μm_thick_by_direct_absorption_percent": 16.9}, "structure": {"cell": {"a": 8.761, "b": 11.807, "c": 7.432, "beta": 126.12}, "sites": [["In", "2a", 0, 0, 0], ["In", "2a", 0.2302, 0, 0.534], ["In", "4b", 0.2799, 0.3238, 0.2581], ["P", "4b", 0.0848, 0.3749, 0.4992], ["P", "4b", 0.3357, 0.1283, -0.0034], ["P", "4b", 0.4539, 0.2558, 0.7496], ["N", "2a", 0.2679, 0, 0.9666], ["N", "2a", 0.5191, 0, 0.5138], ["N", "4b", 0.0229, 0.337, 0.249], ["N", "4b", 0.1683, 0.211, 0.9675], ["N", "4b", 0.3134, 0.3643, 0.6621], ["N", "4b", 0.379, 0.1533, 0.8181], ["N", "4b", 0.4609, 0.2173, 0.5388], ["S", "2a", 0.7154, 0, 0.0677]], "relaxed_in": "r²SCAN", "starting_structure": "a guess, made by putting other elements into another crystal's structure, and relaxing or resizing it with learned potentials"}, "ground_state": {"method": "r²SCAN", "program": "dft", "energy_above_hull_meV_per_atom": 79, "magnetic_order": "none"}, "notes_on_the_results": {"notes": ["Every transition is moved up by 0.50 eV, which makes the least direct gap 1.73 eV, as in HSE06. The band gap in HSE06 is 1.52 eV, and without phonons nothing is absorbed between the two.", "The transition across r²SCAN's least direct gap, at a point near k = (0.45, 0.5, −0.05), is weak: its Kane energy 2|p|²/m is 0.02 eV, as a mean over polarisations. No transition at that point up to 3.0 eV higher has a mean Kane energy of 1 eV.", "The polarisations' onsets lie close together: their spread, from where one reaches 1 per μm to where all do, is 0.06 eV.", "Up to 9 eV, the mean ε₂, smoothed, has peaks of 0.92 at 2.1 eV, 3.3 at 3.4 eV and 6.2 at 7.5 eV.", "Light of 589 nm lies above the direct gap, so the index there is the real part of a complex one, which we haven't tested and which can change fast with the wavelength. The mean index doesn't rise from 656 nm to 486, where it is 2.50 and 2.47, so it has no Abbe number.", "Sunlight (AM1.5G) offers 28.2 mA/cm² above the band gap of 1.52 eV, of which a film 500 nm thick on a mirror, with no reflection at its front, absorbs 15.2 by direct transitions. With only the radiative loss of a perfect absorber with that gap, a film's efficiency would be 16.9%.", "The remaining notes are on the crystal's structure and ground state.", "At its size, the gap in r²SCAN is typically 20 to 40% too narrow, by our tests, and can be under half the real one."]}, "run_times": {"this_property": ["HSE06 single point with band energies (23 atoms, 60 k-points, bands at 7 k-points): 83 s on 16 vCPUs (AMD EPYC).", "r²SCAN single point with independent-particle optics, 2 runs (23 atoms, 60 k-points): 48 s (1 k-point for the optics, 30 empty bands) and 11 min (68 empty bands) on 4 vCPUs (AMD EPYC).", "Together these used 69 vCPU-minutes."]}}